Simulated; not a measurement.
{"material": "amorphous Si₆₁B₃₉ oxynitride with 32% N", "family": "silicate glasses and oxynitrides", "design": {"base": "Si", "second": "B", "second_percent": 39, "third": null, "third_percent": 0, "fourth": null, "fourth_percent": 0, "nitrogen": 32}, "nominal_atomic_percent": {"B": 15.26, "N": 19.48, "O": 41.4, "Si": 23.87}, "method": "One cell of this glass, which learned potentials quenched from the melt and DFT then relaxed. One cell's values scatter about the glass's. Springs kept the hot anions from pairing. So fast a quench leaves more disorder than a real glass has, and the composition may really crystallise or unmix. VASP then calculated the cells in r²SCAN+rVV10 at one k-point, without spin. A cell counts as relaxed if no force is over 0.15 eV/Å. A learned potential proposes how the ions follow a strain or a field, and directions in which it slides are pinned. That can leave one cell's modulus a fifth too high. The moduli are Voigt's averages, an upper bound. Neighbours are counted within 1.32 times the cation's usual distance to its three nearest anions, and their means are over the cations. The mean bond length averages each kind of bond's median. The formation energy is from the elements' crystals and molecules, whose runs had their own cutoff and k-meshes, with no correction. The electrons' responses are plain r²SCAN's. The spectrum is of independent electrons on a finer mesh, with the empty bands raised by HSE06's shift. Tauc's line is fitted where α is 30,000 to 200,000 per cm, and no gap is given where it ends well below the cells' lowest transitions. The index is at 633 nm, from ε∞ in a finite field, with that spectrum's dispersion.", "check_against_measurements": {"summary": "Against measurements on dense films and bulk glasses of oxides and oxynitrides, this method's mean error, and its root-mean-square error in a change, were: density 1% low and 5% (45 cases); Young's modulus 18% low and 21% (29 cases); index 1% high and 3% (34 cases); dielectric constant κ 3% low and 37% (76 cases); Tauc gap 13% low and 23% (31 cases, and 1 with no value). Over amorphous materials of all sorts, they were 1% high and 2% for 50 bond lengths, and 1% high and 13% for 53 coordination numbers. No formation energy or thermal conductivity was compared.", "properties": {"density": {"bar": "met", "least_change_taken_as_resolved": "12%"}, "Young's modulus": {"bar": "missed, with an error in a change of 21% (23% among films), against a bar of 11% and 64% for predicting no change", "least_change_taken_as_resolved": "26%"}, "refractive index": {"bar": "missed, with an error in a change of 4.1% among films, against a bar of 3.5% and 19% for predicting no change", "least_change_taken_as_resolved": "7%"}, "dielectric constant κ": {"bar": "missed, with an error in a change of 37% (45% among films), against a bar of 15% and 90% for predicting no change", "least_change_taken_as_resolved": "57%"}, "Tauc gap": {"bar": "missed, with an error in a change of 23%, against a bar of 9% and 39% for predicting no change", "least_change_taken_as_resolved": "26%"}, "mean bond length": {"bar": "missed, with an error in a change of 2.7% among films, against a bar of 2% and 22% for predicting no change", "least_change_taken_as_resolved": "4%"}, "mean coordination number": {"bar": "missed, with an error in a change of 13% (15% among films), against a bar of 10% and 69% for predicting no change", "least_change_taken_as_resolved": "17%"}}}, "caution": "Some of these results are doubtful; see the notes after them.", "atoms_in_the_cell": {"B": 15, "N": 19, "O": 40, "Si": 23}, "density_g_per_cm3": 2.464, "youngs_modulus_gpa": 109.293, "mean_coordination": 3.579, "mean_bond_length_angstrom": 1.585, "formation_energy_ev_per_atom": -2.156, "static_dielectric_constant": 4.93, "refractive_index": 1.662, "tauc_gap_ev": 5.207, "bulk_modulus_gpa": 78.071, "shear_modulus_gpa": 43.141, "electronic_dielectric_constant": 2.716, "hse06_gap_between_levels_at_gamma_ev": 5.823, "failures": [], "structure_from_the_learned_potential": {"cubic_cell_side_angstrom": 10.496, "positions_angstrom": {"B": [[8.725, 4.341, 7.138], [5.8, 6.728, 1.598], [7.436, 5.283, 8.726], [7.2, 5.024, 2.444], [4.273, 6.223, 5.9], [0.019, 9.99, 3.059], [8.364, 9.817, 1.671], [1.377, 9.866, 5.084], [7.934, 6.712, 0.9], [5.254, 4.736, 7.996], [8.88, 3.497, 3.331], [2.28, 0.312, 7.266], [1.823, 1.288, 0.734], [2.565, 7.66, 9.896], [9.314, 2.486, 8.734]], "N": [[4.561, 6.301, 4.467], [9.197, 10.015, 2.603], [0.456, 0.154, 4.297], [3.137, 6.523, 9.15], [8.513, 2.989, 7.681], [3.064, 0.562, 0.588], [2.51, 10.488, 5.863], [7.512, 9.517, 0.634], [9.897, 9.172, 9.231], [5.25, 7.982, 2.035], [2.88, 8.842, 9.106], [5.808, 5.414, 2.262], [7.151, 0.22, 7.427], [9.805, 4.577, 3.711], [8.702, 1.053, 5.655], [8.211, 5.997, 2.088], [0.995, 10.414, 7.816], [3.245, 7.101, 6.448], [3.27, 0.987, 8.232]], "O": [[1.853, 7.594, 0.54], [4.909, 5.335, 6.785], [9.283, 1.149, 8.944], [7.875, 5.353, 7.436], [0.69, 5.505, 9.306], [10.118, 3.212, 9.542], [8.373, 5.106, 9.732], [5.119, 3.582, 4.209], [2.335, 3.784, 8.24], [5.103, 0.963, 5.091], [9.267, 2.211, 3.413], [1.304, 8.483, 5.005], [1.264, 5.7, 5.251], [4.332, 2.605, 1.641], [3.688, 2.771, 6.229], [7.61, 3.79, 2.889], [5.06, 8.462, 7.653], [5.084, 9.782, 10.084], [5.465, 0.184, 1.972], [1.008, 9.375, 2.317], [6.632, 6.889, 0.502], [1.761, 2.433, 1.51], [6.452, 2.741, 6.246], [8.923, 7.355, 0.219], [0.819, 7.528, 7.313], [7.39, 8.308, 8.648], [2.798, 4.418, 0.209], [10.293, 4.776, 1.092], [6.101, 5.319, 8.92], [7.076, 8.796, 5.948], [9.494, 9.078, 6.474], [3.294, 0.718, 3.309], [0.724, 0.843, 0.087], [4.361, 9.068, 4.445], [9.794, 4.716, 6.433], [3.172, 4.571, 2.777], [0.31, 6.891, 2.593], [2.791, 7.547, 2.944], [0.51, 2.804, 5.267], [4.827, 3.488, 8.406]], "Si": [[7.619, 1.773, 6.835], [3.821, 0.067, 4.715], [10.049, 1.567, 4.699], [3.648, 7.731, 7.996], [3.504, 2.701, 7.842], [8.409, 8.641, 9.852], [4.081, 1.019, 1.91], [4.644, 4.913, 3.445], [3.58, 10.345, 9.605], [9.957, 4.737, 10.022], [8.207, 9.995, 6.155], [6.519, 9.1, 7.5], [1.625, 7.149, 5.932], [2.261, 5.039, 9.307], [9.852, 5.634, 2.395], [5.084, 2.548, 5.428], [0.076, 0.242, 9.259], [0.208, 4.434, 5.145], [5.797, 9.402, 1.02], [1.481, 7.865, 2.083], [2.987, 3.54, 1.531], [0.074, 8.925, 7.658], [4.278, 7.772, 3.509]]}}, "structure_relaxed_by_dft": {"cubic_cell_side_angstrom": 10.492, "positions_angstrom": {"B": [[8.716, 4.348, 7.128], [5.788, 6.723, 1.588], [7.431, 5.296, 8.734], [7.189, 5.013, 2.428], [4.271, 6.231, 5.896], [0.012, 9.977, 3.072], [8.351, 9.804, 1.693], [1.384, 9.863, 5.085], [7.926, 6.703, 0.895], [5.253, 4.746, 7.993], [8.886, 3.489, 3.319], [2.288, 0.307, 7.259], [1.815, 1.274, 0.746], [2.569, 7.649, 9.901], [9.315, 2.491, 8.729]], "N": [[4.551, 6.303, 4.458], [9.182, 9.973, 2.634], [0.457, 0.15, 4.305], [3.144, 6.507, 9.149], [8.514, 2.995, 7.678], [3.061, 0.551, 0.598], [2.521, 10.479, 5.86], [7.513, 9.516, 0.636], [9.89, 9.17, 9.224], [5.239, 7.978, 2.025], [2.891, 8.833, 9.11], [5.797, 5.41, 2.25], [7.131, 0.223, 7.414], [9.807, 4.574, 3.704], [8.706, 1.061, 5.662], [8.197, 5.996, 2.087], [1.008, 10.404, 7.817], [3.242, 7.104, 6.445], [3.281, 0.985, 8.234]], "O": [[1.845, 7.579, 0.541], [4.911, 5.354, 6.789], [9.283, 1.149, 8.926], [7.871, 5.364, 7.441], [0.689, 5.507, 9.301], [10.11, 3.213, 9.552], [8.375, 5.109, 9.733], [5.12, 3.585, 4.202], [2.334, 3.779, 8.232], [5.112, 0.968, 5.092], [9.281, 2.203, 3.408], [1.298, 8.478, 5.002], [1.276, 5.691, 5.252], [4.328, 2.607, 1.633], [3.692, 2.78, 6.222], [7.61, 3.779, 2.876], [5.059, 8.453, 7.65], [5.093, 9.791, 10.079], [5.468, 0.183, 1.976], [1.007, 9.389, 2.307], [6.624, 6.888, 0.494], [1.754, 2.42, 1.529], [6.458, 2.754, 6.242], [8.921, 7.345, 0.212], [0.816, 7.518, 7.31], [7.39, 8.306, 8.644], [2.784, 4.404, 0.21], [10.297, 4.786, 1.1], [6.093, 5.329, 8.925], [7.077, 8.794, 5.942], [9.495, 9.08, 6.466], [3.294, 0.727, 3.312], [0.717, 0.833, 0.092], [4.374, 9.071, 4.437], [9.778, 4.717, 6.411], [3.155, 4.566, 2.784], [0.293, 6.91, 2.598], [2.781, 7.56, 2.943], [0.526, 2.803, 5.265], [4.828, 3.492, 8.399]], "Si": [[7.619, 1.777, 6.839], [3.828, 0.072, 4.714], [10.056, 1.564, 4.702], [3.649, 7.717, 7.999], [3.508, 2.695, 7.838], [8.406, 8.638, 9.851], [4.084, 1.018, 1.912], [4.638, 4.913, 3.437], [3.582, 10.34, 9.607], [9.957, 4.74, 10.028], [8.208, 9.997, 6.148], [6.516, 9.094, 7.496], [1.626, 7.148, 5.925], [2.258, 5.033, 9.303], [9.839, 5.645, 2.4], [5.09, 2.556, 5.422], [0.079, 0.241, 9.25], [0.215, 4.432, 5.136], [5.8, 9.396, 1.021], [1.472, 7.874, 2.077], [2.974, 3.534, 1.537], [0.074, 8.918, 7.653], [4.272, 7.775, 3.502]]}}, "notes_on_the_results": {"known_limit": "Over the 6 cells of amorphous Si₆₁B₃₉ oxynitride with 32% N, 10 of the 90 B atoms have only two neighbours. The learned potential's fast quench often leaves such atoms, so boron's coordination here, and the properties that depend on it, needn't be a real glass's."}, "run_times": ["melt and quench on the learned potential PET-MAD-S 1.6 (with VASP's single points, to correct its pressure), 6 runs (97 to 100 atoms): 7,055 to 7,479 s each on 4 vCPUs (AMD EPYC).", "r²SCAN+rVV10 relaxation in VASP, 6 runs (97 to 100 atoms): 243 to 491 s each on 16 vCPUs (AMD EPYC).", "r²SCAN response to a field in VASP, 4 runs (97 to 100 atoms): 661 to 1,647 s each on 16 vCPUs (AMD EPYC).", "r²SCAN response to a field in VASP (again, by damped steps, as the Born charges had missed their sum rule), 3 runs (97 to 100 atoms): 1,321 to 1,848 s each on 16 vCPUs (AMD EPYC).", "r²SCAN+rVV10 force constants in VASP, 4 runs (97 to 100 atoms): 251 to 599 s each on 16 vCPUs (AMD EPYC).", "r²SCAN+rVV10 elastic constants in VASP, 6 runs (97 to 100 atoms): 565 to 979 s each on 16 vCPUs (AMD EPYC, Intel Xeon).", "HSE06 levels in VASP, 4 runs (97 to 100 atoms): 62 to 152 s each on 16 vCPUs (AMD EPYC).", "r²SCAN optical spectrum in VASP, 4 runs (97 to 100 atoms): 313 to 574 s each on 16 vCPUs (AMD EPYC)."]}